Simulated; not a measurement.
{"material": "amorphous SiO₂/largely crystalline HfO₂ with an oxide layer of 75% Na and 25% Dy", "family": "dipole layers between amorphous silica and largely crystalline hafnia", "design": {"dopant": "Na", "codopant": "Dy", "share": 25}, "added_cations_1e14_per_cm2": {"Dy": 1.81, "Na": 5.44}, "method": "Learned potentials made this structure. NEP89 quenched the two films, and PET-MAD relaxed them, and then, with every mass set to 25 u, melted the middle of the stack at 5000 K, held it at 3200 K for 4.5 ps, cooled it to 1400 K in 9 ps and then to 100 K, and relaxed it. r²SCAN in our DFT code at 500 eV (PAW, Γ point, dipole correction) then relaxed it for up to 12 steps, towards 0.12 eV/Å. Atoms tagged 0 stayed where the potentials put them, and those tagged 2 moved as one body. The undoped stacks' and crystalline oxides' values were calculated beforehand in our DFT code, with the same PAW files. A threshold shift is the vacuum step of a blank, which is the same stack with a layer of HfO₂, less this stack's. The learned potential is poor for open 4f shells, so it melted Y in place of Dy, and only the DFT relaxation tells the two apart. There Dy is trivalent, with its 4f electrons held in the core, so their levels are left out of the gap.", "check_against_measurements": "This method missed its check: for six elements, differences between mean shifts were 0.32 V off, where 0.25 was allowed and predicting no change gives 0.44. That supports a large change's direction, and not its size. The other quantities are unchecked. Measured with Dy alone, in other stacks: about −0.25 V from a 1 nm cap, of which an unknown share reached the interface (Van Elshocht et al., Journal of Vacuum Science and Technology B 27, 209, 2009). No measured shift was compared for Na.", "limits": "There is no silicon channel, gate metal or fixed charge, and the layer was put at the interface by hand. The potentials have no explicit long-range electrostatics. PET-MAD's energies favour large dipoles more than r²SCAN's do, so it probably exaggerates differences between layers. The slab's free faces can set its gap. The melt's height is fixed by an assumed volume for each oxide, which the added thickness mostly repeats.", "note": "This is one small glass. Its step scatters from glass to glass by 0.6 to 1.2 V, depending on the layer, so only the mean of many is a prediction. A state's shares are as our DFT code divides it among the atoms, and another division would give other shares.", "caution": "Some of these results are doubtful; see the notes after them.", "zero_of_the_shifts": "The blank only adds HfO₂ to HfO₂, which should shift nothing, yet its vacuum step lies 0.26 ± 0.05 V from that of the stack with no layer, for an unknown cause. So the zero of these shifts is unsure by about that much, and those from the blank were mostly more negative than the measured ones.", "threshold_shift_of_all_cells_V": {"mean": -1.34, "standard_error": 0.082, "cells": 127, "mean_from_the_stack_with_no_layer": -1.087}, "r2SCAN": {"vacuum_step_hafnia_less_silica_eV": 0.807, "slab_gap_eV": 2.818, "highest_filled_state_shares": {"Si": 0.0, "O": 0.95, "Hf": 0.04, "Na": 0.01, "Dy": 0.0}, "lowest_empty_state_shares": {"Si": 0.3, "O": 0.65, "Hf": 0.0, "Na": 0.04, "Dy": 0.01}, "threshold_shift_V": -2.048, "largest_force_left_eV_per_angstrom": 0.102, "dopants": {"Dy": {"effective_coordination_number": 4.48, "oxygen_bond_angstrom": 2.231, "share_of_its_oxygens_on_Si": 0.5, "share_of_its_oxygens_on_Hf": 0.5}, "Na": {"effective_coordination_number": 4.01, "oxygen_bond_angstrom": 2.371, "share_of_its_oxygens_on_Si": 0.57, "share_of_its_oxygens_on_Hf": 0.57}}, "Si_O_Si_bridges": 43, "oxygens_on_one_Si": 10, "O_O_bonds": 0}, "structure_from_the_learned_potentials": {"cell_angstrom": [10.5, 10.5, 28.0], "elements": "Si Si O O O O Si Si O Si Si Si O O Si O O O O O Si Si Si O Si Si O O Si Si O Si O O O O O Si Si O O O O O O O O O O O Si O Si O O O Si O O O Si O O O O O O O O Si Si O O O O O Hf Hf Hf O O O Hf O O O O O Hf O Hf O Hf O O O O Hf O O Hf O Hf Hf Hf O O Hf Hf O Hf O O O O O Hf O O O O O Hf Hf Hf O Hf O Hf O O O O O O Hf O O O O O Hf O Hf O Na Na Na O O Na Dy Na Dy O O Na O", "tags": "11101110100010000010101010011111000100001110011001001010010111100110010111211111121212222121212112221222111211222212111221212112221111222222112111111111111111", "positions_angstrom": [[7.477, 2.948, 13.791], [8.053, 1.124, 9.152], [2.217, 5.769, 9.513], [2.651, 1.291, 7.121], [5.915, 2.889, 13.632], [8.17, 9.699, 12.361], [4.691, 8.183, 12.166], [8.625, 1.405, 6.012], [7.672, 9.466, 14.975], [2.862, 2.906, 7.052], [1.826, 6.92, 8.405], [10.411, 3.842, 5.962], [5.854, 8.75, 13.175], [6.499, 3.457, 7.285], [7.624, 4.631, 7.329], [4.256, 3.054, 6.13], [7.015, 5.874, 6.505], [8.949, 10.359, 5.589], [5.255, 6.712, 11.733], [7.37, 8.236, 5.464], [8.984, 0.586, 12.106], [3.783, 0.12, 7.159], [3.549, 4.793, 9.558], [3.461, 9.398, 6.128], [7.508, 8.786, 13.552], [7.291, 8.768, 8.67], [8.755, 1.414, 7.655], [0.041, 3.457, 13.431], [10.283, 4.078, 11.965], [7.765, 3.937, 10.168], [8.217, 1.88, 12.7], [6.096, 6.305, 10.369], [2.096, 7.242, 5.258], [6.136, 8.044, 7.78], [7.091, 1.838, 5.526], [2.497, 4.701, 13.173], [9.135, 4.276, 6.875], [0.604, 6.722, 5.746], [6.324, 7.329, 6.316], [3.176, 3.6, 8.51], [2.758, 2.028, 12.593], [10.487, 0.453, 12.717], [7.257, 2.455, 9.676], [7.843, 4.937, 8.893], [9.776, 2.42, 5.38], [7.058, 7.617, 9.941], [1.8, 8.27, 9.343], [1.421, 3.504, 6.545], [3.222, 7.095, 7.581], [9.174, 3.623, 10.864], [3.409, 7.758, 6.103], [8.639, 8.682, 7.711], [8.975, 5.861, 13.569], [4.869, 7.239, 5.594], [4.29, 8.774, 10.71], [10.0, 7.893, 5.481], [8.78, 8.806, 6.062], [3.342, 8.238, 13.064], [7.026, 10.352, 8.918], [6.803, 4.943, 11.024], [2.542, 3.515, 12.07], [8.096, 7.243, 13.436], [3.692, 4.055, 10.998], [5.224, 0.85, 6.934], [3.758, 9.966, 8.62], [1.155, 3.653, 11.149], [4.933, 5.675, 9.353], [0.204, 5.249, 5.125], [0.657, 6.54, 7.363], [2.98, 9.338, 9.896], [5.748, 2.313, 6.413], [9.088, 0.742, 10.388], [0.852, 6.082, 19.202], [3.131, 4.693, 18.019], [7.818, 2.596, 22.869], [5.704, 8.299, 16.767], [1.198, 4.567, 14.82], [4.977, 4.204, 18.616], [4.966, 8.022, 18.617], [5.94, 3.9, 16.961], [1.098, 0.908, 17.27], [2.568, 6.101, 22.863], [9.721, 7.826, 18.729], [10.259, 2.599, 22.812], [0.892, 9.651, 19.222], [7.82, 6.095, 22.864], [2.561, 9.6, 22.867], [10.213, 7.852, 20.856], [8.964, 7.848, 22.442], [8.785, 6.094, 19.123], [6.377, 9.596, 21.342], [0.882, 2.704, 19.18], [8.965, 0.845, 22.444], [8.617, 4.277, 17.152], [7.49, 4.343, 21.053], [6.213, 9.552, 19.15], [8.472, 7.886, 17.16], [3.711, 0.847, 22.442], [4.964, 0.846, 20.858], [7.493, 0.844, 21.056], [2.018, 2.832, 17.504], [4.964, 7.845, 20.855], [3.712, 7.849, 22.439], [3.714, 4.348, 22.444], [9.989, 0.83, 18.718], [3.686, 9.859, 18.517], [2.401, 6.158, 15.44], [1.128, 6.101, 21.336], [7.561, 9.608, 17.04], [5.679, 6.124, 18.984], [6.378, 6.095, 21.341], [7.492, 7.848, 21.054], [4.964, 4.347, 20.859], [10.215, 0.847, 20.856], [8.823, 9.668, 18.903], [10.26, 6.1, 22.809], [1.853, 6.201, 17.455], [8.012, 2.491, 15.223], [3.29, 7.632, 17.52], [2.242, 7.852, 21.048], [2.243, 0.851, 21.051], [3.814, 2.249, 18.095], [6.377, 2.593, 21.342], [7.598, 2.6, 17.204], [1.125, 9.601, 21.337], [6.182, 0.846, 17.08], [5.089, 0.827, 18.722], [10.256, 9.601, 22.812], [1.128, 2.6, 21.339], [2.566, 2.6, 22.868], [8.833, 0.781, 16.995], [0.725, 7.947, 17.264], [6.162, 2.58, 19.237], [7.979, 4.557, 13.517], [5.002, 9.596, 22.81], [8.965, 4.345, 22.44], [5.008, 2.596, 22.816], [5.01, 6.1, 22.815], [7.813, 9.597, 22.875], [2.242, 4.35, 21.053], [0.725, 4.494, 17.003], [9.786, 4.426, 18.726], [10.214, 4.346, 20.854], [1.976, 9.571, 17.479], [8.851, 2.52, 18.92], [9.966, 1.424, 15.065], [1.685, 6.672, 12.159], [0.852, 1.47, 10.247], [2.19, 10.279, 10.908], [9.966, 5.69, 12.18], [7.328, 6.024, 17.13], [3.884, 7.968, 15.342], [5.214, 4.686, 12.781], [2.096, 0.077, 13.093], [2.12, 2.902, 15.503], [10.064, 5.848, 14.736], [4.745, 2.435, 15.452], [2.607, 9.662, 15.431]]}, "structure_after_r2SCAN": {"cell_angstrom": [10.5, 10.5, 28.0], "elements": "Si Si O O O O Si Si O Si Si Si O O Si O O O O O Si Si Si O Si Si O O Si Si O Si O O O O O Si Si O O O O O O O O O O O Si O Si O O O Si O O O Si O O O O O O O O Si Si O O O O O Hf Hf Hf O O O Hf O O O O O Hf O Hf O Hf O O O O Hf O O Hf O Hf Hf Hf O O Hf Hf O Hf O O O O O Hf O O O O O Hf Hf Hf O Hf O Hf O O O O O O Hf O O O O O Hf O Hf O Na Na Na O O Na Dy Na Dy O O Na O", "tags": "11101110100010000010101010011111000100001110011001001010010111100110010111211111121212222121212112221222111211222212111221212112221111222222112111111111111111", "positions_angstrom": [[7.328, 3.063, 13.649], [8.026, 1.142, 9.141], [2.209, 5.774, 9.492], [2.651, 1.291, 7.121], [5.774, 2.972, 13.433], [8.068, 9.778, 12.232], [4.613, 8.217, 12.108], [8.625, 1.405, 6.012], [7.549, 9.661, 14.832], [2.862, 2.906, 7.052], [1.826, 6.92, 8.405], [10.411, 3.842, 5.962], [5.747, 8.86, 13.078], [6.499, 3.457, 7.285], [7.624, 4.631, 7.329], [4.256, 3.054, 6.13], [7.015, 5.874, 6.505], [8.949, 10.359, 5.589], [5.221, 6.752, 11.708], [7.37, 8.236, 5.464], [8.892, 0.666, 12.056], [3.783, 0.12, 7.159], [3.545, 4.811, 9.544], [3.461, 9.398, 6.128], [7.39, 8.911, 13.452], [7.291, 8.768, 8.67], [8.755, 1.414, 7.655], [-0.055, 3.595, 13.334], [10.202, 4.187, 11.864], [7.688, 3.93, 10.153], [8.111, 1.963, 12.612], [6.058, 6.326, 10.357], [2.096, 7.242, 5.258], [6.136, 8.044, 7.78], [7.091, 1.838, 5.526], [2.408, 4.845, 13.057], [9.135, 4.276, 6.875], [0.604, 6.722, 5.746], [6.324, 7.329, 6.316], [3.176, 3.6, 8.51], [2.611, 2.123, 12.513], [10.385, 0.539, 12.677], [7.186, 2.456, 9.632], [7.843, 4.937, 8.893], [9.776, 2.42, 5.38], [7.057, 7.614, 9.923], [1.761, 8.29, 9.297], [1.421, 3.504, 6.545], [3.222, 7.095, 7.581], [9.115, 3.624, 10.802], [3.409, 7.758, 6.103], [8.639, 8.682, 7.711], [8.834, 5.978, 13.421], [4.869, 7.239, 5.594], [4.239, 8.743, 10.631], [10.0, 7.893, 5.481], [8.78, 8.806, 6.062], [3.248, 8.271, 12.969], [7.026, 10.352, 8.918], [6.712, 4.934, 10.979], [2.453, 3.619, 12.005], [7.942, 7.357, 13.321], [3.669, 4.086, 10.976], [5.224, 0.85, 6.934], [3.758, 9.966, 8.62], [1.085, 3.777, 11.059], [4.91, 5.707, 9.313], [0.204, 5.249, 5.125], [0.657, 6.54, 7.363], [2.931, 9.356, 9.874], [5.748, 2.313, 6.413], [9.073, 0.8, 10.351], [0.6, 6.346, 18.994], [2.886, 4.951, 17.866], [7.569, 2.86, 22.67], [5.477, 8.514, 16.59], [1.083, 4.749, 14.696], [4.739, 4.46, 18.426], [4.732, 8.275, 18.446], [5.681, 4.158, 16.754], [0.877, 1.155, 17.054], [2.319, 6.365, 22.664], [9.498, 8.069, 18.538], [10.011, 2.863, 22.613], [0.669, 9.907, 19.013], [7.571, 6.359, 22.665], [2.312, 9.864, 22.668], [9.964, 8.116, 20.656], [8.715, 8.112, 22.243], [8.55, 6.343, 18.928], [6.128, 9.86, 21.143], [0.639, 2.941, 18.987], [8.716, 1.109, 22.245], [8.37, 4.53, 16.964], [7.242, 4.607, 20.854], [5.987, 9.81, 18.935], [8.241, 8.132, 16.986], [3.463, 1.112, 22.243], [4.715, 1.11, 20.658], [7.244, 1.108, 20.857], [1.814, 3.077, 17.356], [4.715, 8.11, 20.656], [3.463, 8.113, 22.24], [3.465, 4.612, 22.245], [9.768, 1.084, 18.534], [3.464, 10.124, 18.294], [2.242, 6.368, 15.276], [0.879, 6.365, 21.137], [7.337, 9.853, 16.917], [5.434, 6.38, 18.788], [6.129, 6.359, 21.142], [7.243, 8.112, 20.855], [4.715, 4.611, 20.66], [9.966, 1.112, 20.657], [8.595, 9.912, 18.735], [10.012, 6.364, 22.61], [1.613, 6.444, 17.276], [7.837, 2.673, 15.094], [3.05, 7.867, 17.371], [1.993, 8.116, 20.849], [1.994, 1.115, 20.852], [3.588, 2.519, 17.979], [6.128, 2.858, 21.143], [7.358, 2.849, 17.059], [0.876, 9.865, 21.138], [5.933, 1.1, 16.871], [4.864, 1.084, 18.534], [10.007, 9.865, 22.613], [0.88, 2.864, 21.14], [2.318, 2.864, 22.669], [8.598, 1.018, 16.847], [0.503, 8.197, 17.047], [5.953, 2.839, 19.02], [7.849, 4.669, 13.378], [4.754, 9.86, 22.611], [8.716, 4.609, 22.241], [4.76, 2.86, 22.617], [4.761, 6.364, 22.616], [7.564, 9.861, 22.676], [1.994, 4.614, 20.854], [0.513, 4.711, 16.802], [9.545, 4.676, 18.535], [9.966, 4.61, 20.655], [1.748, 9.815, 17.293], [8.616, 2.775, 18.742], [9.786, 1.59, 14.96], [1.533, 6.842, 12.124], [0.816, 1.533, 10.336], [2.149, 10.303, 10.875], [9.816, 5.79, 12.014], [7.081, 6.282, 16.966], [3.713, 8.119, 15.227], [5.055, 4.84, 12.821], [1.99, 0.169, 13.075], [2.038, 3.116, 15.367], [9.956, 6.035, 14.549], [4.562, 2.591, 15.288], [2.438, 9.852, 15.231]]}, "notes_on_the_results": {"known_limit": "Where our DFT code holds a lanthanide's 4f shell in the core, it uses pslibrary's PAW files with an added f projector. That projector was set by agreement with VASP, so a repeat in VASP isn't wholly independent. "}, "run_times": ["melt and quench of 2 cells with the learned potential PET-MAD, 64 runs (158 atoms): 2,603 to 5,170 s each on 4 vCPUs (AMD EPYC, Intel Xeon).", "r²SCAN relaxation in our DFT code, 127 runs (158 atoms): 119 to 779 s each on 16 vCPUs (AMD EPYC, Intel Xeon).", "HSE06 single point in our DFT code, 4 runs (158 atoms): 431 to 1,361 s each on 16 vCPUs (AMD EPYC, Intel Xeon)."]}